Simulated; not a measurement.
{"formula": "Ag2HfS3", "space_group": "Cmce", "property": "quasiparticle band gap", "method": {"name": "G₀W₀ from r²SCAN with the DFT code's correction for the incomplete basis, without phonons or spin–orbit coupling, but for the values that name the coupling", "program": "The DFT code, with the basis correction from", "known_error": "In our tests on 29 compounds of Ag, G₀W₀ from r²SCAN with the basis correction and the self-energy's diagonal alone missed 16 measured band gaps by 0.2 eV on average (by 7% in the median) and by 0.4 at worst, and was too wide in 4 and too narrow in 12. It lay from 0.27 eV below to 0.70 eV above the 13 measured optical gaps, which excitons can lower, and differed from them by 9% in the median. Spin–orbit coupling was included in those tests."}, "notes": ["For the gap with spin–orbit coupling, each band edge is moved as the coupling moves it in r²SCAN.", "Coordinates of k are in the reciprocal axes of the conventional cell."], "structure": {"cell": {"a": 11.469, "b": 6.66, "c": 12.773}, "sites": [["Ag", "8e", 0.25, 0.1003, 0.25], ["Ag", "8f", 0, 0.0245, 0.1842], ["Hf", "8d", 0.337, 0, 0], ["S", "8f", 0, 0.1137, 0.623], ["S", "16g", 0.174, 0.1727, 0.8962]], "relaxed_in": "r²SCAN", "starting_structure": "a measured one from the Crystallography Open Database"}, "values": {"band_gap_eV": 2.16, "gap_type": "indirect", "valence_top_at": "Γ", "conduction_bottom_at": "zone-boundary point k = (1, 0, 0)", "least_direct_gap_eV": 2.47, "least_direct_gap_at": "zone-boundary point k = (1, 0, 0)", "numerical_error_eV": 0.25, "quasiparticle_weight_at_valence_top": 0.76, "quasiparticle_weight_at_conduction_bottom": 0.77, "gap_between_the_same_states_in_r²SCAN_eV": 1.36, "gap_between_the_same_states_with_bare_exchange_eV": 8.4, "band_gap_with_spin_orbit_eV": 2.14, "least_direct_gap_with_spin_orbit_eV": 2.46}, "ground_state": {"method": "r²SCAN", "program": "dft", "energy_above_hull_meV_per_atom": 7, "band_gap_eV": 1.36, "band_gap_with_spin_orbit_eV": 1.34, "magnetic_order": "none"}, "notes_on_the_results": {"notes": ["On 16 k-points, with the screening and the empty bands cut off at 100 eV, G₀W₀'s gap is an unconverged 1.84 eV between the final edge states. Extrapolating the mesh, from 4 and 16 points, changes that by +0.02 eV. The DFT code's own correction for the incomplete basis, taken from two further runs on that finer mesh, one without it and one with it and with the program's own choice of bands and screening cutoff, changes it by +0.30 eV. The numerical error is about ±0.25 eV, mostly from the basis. The basis's share of that error isn't measured for this crystal, but is taken as 40% of the correction, and at least 0.25 eV.", "The compact d levels of Ag converge very slowly with the basis in GW, so where they form a band edge, the gap rests on the DFT code's correction for that basis, and may be off by a few tenths of an eV.", "Spin–orbit coupling changes r²SCAN's gap by under 0.02 eV.", "As is usual, this G₀W₀ takes only the self-energy's diagonal, and linearises the quasiparticle equation. The weights Z are from the runs without the basis correction.", "The DFT code gives the quasiparticle levels and their correction for the basis, and our own scripts extrapolate them in k-points and interpolate them onto a denser mesh of k-points."]}, "run_times": {"this_property": ["G₀W₀@r²SCAN quasiparticle energies with their ground state (24 atoms, 4 k-points, 1,272 bands, 100 eV screening cutoff): 49 s on 4 vCPUs (AMD EPYC).", "G₀W₀@r²SCAN quasiparticle energies with their ground state (24 atoms, 16 k-points, 1,272 bands, 100 eV screening cutoff): 47 s on 16 vCPUs (AMD EPYC).", "r²SCAN single point with band energies, 2 runs (24 atoms, 24 k-points): 16 s (bands at 2 k-points) and 18 s (bands at 5 k-points) on 4 vCPUs (AMD EPYC).", "G₀W₀@r²SCAN quasiparticle energies without the basis correction, with their ground state (24 atoms, 16 k-points, 1,272 bands, 100 eV screening cutoff): 8.0 min on 4 vCPUs (Intel Xeon).", "G₀W₀@r²SCAN quasiparticle energies with the basis correction, with their ground state (24 atoms, 16 k-points, 813 bands, 101 eV screening cutoff): 8.6 min on 4 vCPUs (Intel Xeon).", "r²SCAN+SOC single point with band energies (24 atoms, 24 k-points, with a search for the band edges over many further k-points): 35 s on 16 vCPUs (AMD EPYC).", "Together these used 94 vCPU-minutes."]}}